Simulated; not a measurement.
{"formula": "Y5RhIr4", "space_group": "P4/mmm", "property": "orbital make-up of the electronic states", "method": {"name": "r²SCAN, with Löwdin's projections of the states", "program": "our DFT code", "known_error": "In our tests on 61 crystals, our DFT code and VASP agreed within 0.05 eV on a centre and 1 point on a share nine times in ten, but another choice of orbitals often changes a share by 10 to 60% of itself, and typically moves a centre by 0.1 eV, or by 0.3 for an early metal's d and 0.7 for a metal's p."}, "notes": ["Our DFT code projects the states on free atoms' orbitals, made orthogonal by Löwdin's method, and our own script averages over energy, so counts and shares are approximate.", "A shell's centre is the mean energy of the middle 80% of its filled states, over all its element's atoms, and its marks are the means around their 10% and 90% points. Its count includes its share of the bonds, so a formally empty shell has one too.", "Energies are from the Fermi level, and states are counted down to −12 eV, or −17 for Y 4d. A shell may have gaps between its marks, so its centre is a mean and needn't be a level. Weight in a distant band can pull a mark far out, and the centre too.", "Densities of states are of both spins, and are converged to about 5%, except beside narrow peaks and in dips. Those at the Fermi level are averaged over about 0.1 eV, so beside a steep edge they take in its tail.", "The rest of the states lies in shells that aren't named, such as most elements' outer s, or in no orbital, as between the atoms. Most metals' empty p shells aren't projected on, so their neighbours' counts and shares take in part of that weight.", "The d shell of Y is wide enough to take in part of the neighbours' states, so its weight in the filled states and at the Fermi level can be too high.", "These states are calculated without spin–orbit coupling, which would split Ir 5d."], "caution": "The crystal's structure or ground state is in some doubt; see the notes after the results.", "values": {"filled_shells": {"Y 4d": {"electrons_per_atom": 2.1, "centre_eV": -2.85, "lower_mark_eV": -4.4, "upper_mark_eV": -1.0}, "Rh 4d": {"electrons_per_atom": 8.5, "centre_eV": -2.42, "lower_mark_eV": -3.5, "upper_mark_eV": -1.4}, "Ir 5d": {"electrons_per_atom": 8.1, "centre_eV": -2.62, "lower_mark_eV": -3.8, "upper_mark_eV": -1.5}}, "states_at_the_fermi_level_per_eV_per_atom": 0.26, "mean_states_per_eV_per_atom_in_ranges_from_the_fermi_level": {"−1.5 to 0 eV": 0.43, "−0.3 to 0 eV": 0.19, "0 to 0.3 eV": 0.42, "0 to 1.5 eV": 0.58}, "shares_at_the_fermi_level_percent": {"Ir 5d": 46, "Y 4d": 26, "Rh 4d": 10, "the rest": 18}, "states_at_the_fermi_level_per_eV_per_atom_of_its_element": {"Y 4d": 0.14, "Rh 4d": 0.27, "Ir 5d": 0.3}}, "structure": {"cell": {"a": 3.432, "c": 16.941}, "sites": [["Y", "1a", 0, 0, 0], ["Y", "2g", 0, 0, 0.2001], ["Y", "2g", 0, 0, 0.3996], ["Rh", "1d", 0.5, 0.5, 0.5], ["Ir", "2h", 0.5, 0.5, 0.1001], ["Ir", "2h", 0.5, 0.5, 0.3012]], "relaxed_in": "r²SCAN", "starting_structure": "a calculated one from the Alexandria database"}, "ground_state": {"method": "r²SCAN", "program": "our DFT code", "energy_above_hull_meV_per_atom": 6, "magnetic_order": "antiferromagnetic", "kind_of_order_is_decided_in_this_method": false}, "notes_on_the_results": {"notes": ["Within 1.5 eV of the Fermi level the density of states, per eV and atom and averaged over about 0.1 eV, is highest (0.96) at the lower end of that range. Within 1.5 eV of the Fermi level it is lowest (0.18) at −0.15 eV.", "The remaining notes are on the crystal's structure and ground state.", "The magnetic order is undecided, since the lowest states are too close to rank with confidence. DFT often gives a metal weak moments that the real one lacks, so this one's may not be real.", "The ground state leaves out spin–orbit coupling, which would change its few states at the Fermi level."]}, "run_times": {"this_property": ["Our DFT code, r²SCAN single point with density of states, 2 runs (20 atoms, 1,083-point k-mesh for the density of states, spin-polarised): 1.8 min (300 k-points) and 2.8 min (768 k-points) on 16 vCPUs (AMD EPYC)."]}}